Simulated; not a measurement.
{"series": "Fluorite oxides with 2 Y on cation sites and 1 anion vacancy, in a cell of 32 formula units, as a (001) film at +2% strain", "what_changes": "the host", "about": "These values are gathered from the members' own records, and the series may have further members that aren't given here. A pair of members is compared in the methods that have both. The methods disagree on it if two put it in opposite orders, each by more than any stated margin, and it's otherwise too close to tell if one is within that margin. Signs are counted likewise. A percentage is null where the mean size is within the margin. Agreement between methods doesn't show that they're right.", "quantities": [{"quantity": "the monoclinic (P2₁/c) phase's energy over that of the polar phase in the film's named orientation, in meV per formula unit", "methods_and_checks": ["DFT, from structures that the learned potential PET-MAD proposed. Each semilocal functional has its own relaxations, and any other method is a single point on those of r²SCAN+rVV10. A film is a bulk cell, strained from its own composition's stress-free polar phase. This phase takes its lowest orientation on that plane in r²SCAN+rVV10, while the polar one that it's set against isn't turned. The other methods mostly keep that orientation, which needn't be their lowest. The nearest checks against measurements follow, for r²SCAN+rVV10. The tetragonal phase's energy over the monoclinic's at 0 K, against the heats of that change in hot HfO2 and ZrO2: 28% too high on 2 values (mark 30%); the change is 98% off. This missed our marks. Whether the dopants with which one lab found a high remanent polarisation (Y, La, Sr, Ba, Nd, Sm and Er) favour polar over monoclinic HfO2, at 6.25%, more than those with a low one (Al, Ga, In, Mg, Co and Ni): 42 of 42 pairs go the right way. This met our marks. The order within either group wasn't tested. Which way HfO2's phases move with more Y, Sr, Ba, Mg or Ce, against experiment: 5 of 6 go the right way. This met our marks. The wrong one is Mg's."], "members": [{"member": "Hf0.5Zr0.5O2", "r²SCAN+rVV10": -60.3, "r²SCAN": -77.5, "PBEsol": -77.2, "LDA": -65.3, "HSE06": -88.4}, {"member": "HfO2", "r²SCAN+rVV10": -64.5, "r²SCAN": -80.9, "PBEsol": -79.8, "LDA": -69.6, "HSE06": -82.6}, {"member": "ZrO2", "r²SCAN+rVV10": -56.8, "r²SCAN": -73.1, "PBEsol": -74.2, "LDA": -61.9, "HSE06": -91.9}], "agreement": {"margin": 2.0, "all methods": {"on_each_member's_sign": {"agree": 3, "disagree": 0}, "on_each_pair's_order": {"agree": 0, "disagree": 3}}, "r²SCAN against r²SCAN+rVV10": {"on_each_member's_sign": {"agree": 3, "disagree": 0}, "on_each_pair's_order": {"agree": 3, "disagree": 0}, "mean_difference": -16.6, "mean_absolute_difference_as_percent_of_the_mean_size": 27.5, "mean_absolute_difference_in_changes_between_members_as_percent_of_their_mean_size": 11.7}, "PBEsol against r²SCAN+rVV10": {"on_each_member's_sign": {"agree": 3, "disagree": 0}, "on_each_pair's_order": {"agree": 3, "disagree": 0}, "mean_difference": -16.5, "mean_absolute_difference_as_percent_of_the_mean_size": 27.3, "mean_absolute_difference_in_changes_between_members_as_percent_of_their_mean_size": 27.3}, "LDA against r²SCAN+rVV10": {"on_each_member's_sign": {"agree": 3, "disagree": 0}, "on_each_pair's_order": {"agree": 3, "disagree": 0}, "mean_difference": -5.07, "mean_absolute_difference_as_percent_of_the_mean_size": 8.4, "mean_absolute_difference_in_changes_between_members_as_percent_of_their_mean_size": 1.3}, "HSE06 against r²SCAN+rVV10": {"on_each_member's_sign": {"agree": 3, "disagree": 0}, "on_each_pair's_order": {"agree": 0, "disagree": 3}, "mean_difference": -27.1, "mean_absolute_difference_as_percent_of_the_mean_size": 44.8, "mean_absolute_difference_in_changes_between_members_as_percent_of_their_mean_size": 220.8}}}, {"quantity": "the tetragonal (P4₂/nmc) phase's energy over that of the polar phase in the film's named orientation, in meV per formula unit", "methods_and_checks": ["DFT, from structures that the learned potential PET-MAD proposed. Each semilocal functional has its own relaxations, and any other method is a single point on those of r²SCAN+rVV10. A film is a bulk cell, strained from its own composition's stress-free polar phase. This phase takes its lowest orientation on that plane in r²SCAN+rVV10, while the polar one that it's set against isn't turned. The other methods mostly keep that orientation, which needn't be their lowest. The nearest checks against measurements follow, for r²SCAN+rVV10. The tetragonal phase's energy over the monoclinic's at 0 K, against the heats of that change in hot HfO2 and ZrO2: 28% too high on 2 values (mark 30%); the change is 98% off. This missed our marks. Whether the dopants with which one lab found a high remanent polarisation (Y, La, Sr, Ba, Nd, Sm and Er) favour polar over monoclinic HfO2, at 6.25%, more than those with a low one (Al, Ga, In, Mg, Co and Ni): 42 of 42 pairs go the right way. This met our marks. The order within either group wasn't tested. Which way HfO2's phases move with more Y, Sr, Ba, Mg or Ce, against experiment: 5 of 6 go the right way. This met our marks. The wrong one is Mg's."], "members": [{"member": "Hf0.5Zr0.5O2", "note": "Its own record lists a doubt. The cell that is listed as tetragonal is so only on average. It has distorted with the cell's own period, and only 0% of the Hf and Zr that could have eight bonds keep them. An undistorted tetragonal phase would lie higher. In PBEsol, the tetragonal phase distorted past our own limits for counting it as that phase. In LDA, the tetragonal phase distorted past our own limits for counting it as that phase.", "r²SCAN+rVV10": -13.8, "r²SCAN": -31.3, "HSE06": -41.0}, {"member": "HfO2", "note": "Its own record lists a doubt. The cell that is listed as tetragonal is so only on average. It has distorted with the cell's own period, and only 11% of the Hf and Zr that could have eight bonds keep them. An undistorted tetragonal phase would lie higher.", "r²SCAN+rVV10": 20.9, "r²SCAN": 9.7, "PBEsol": 14.0, "LDA": 24.7, "HSE06": 8.3}, {"member": "ZrO2", "note": "Its own record lists a doubt. The cell that is listed as tetragonal is so only on average. It has distorted with the cell's own period, and only 15% of the Hf and Zr that could have eight bonds keep them. An undistorted tetragonal phase would lie higher.", "r²SCAN+rVV10": 9.7, "r²SCAN": 1.4, "PBEsol": 4.6, "LDA": 12.6, "HSE06": -5.8}], "agreement": {"margin": 2.0, "all methods": {"on_each_member's_sign": {"agree": 2, "disagree": 1}, "on_each_pair's_order": {"agree": 3, "disagree": 0}}, "r²SCAN against r²SCAN+rVV10": {"on_each_member's_sign": {"agree": 2, "disagree": 0, "too_close_to_tell": 1}, "on_each_pair's_order": {"agree": 3, "disagree": 0}, "mean_difference": -12.3, "mean_absolute_difference_as_percent_of_the_mean_size": 83.3, "mean_absolute_difference_in_changes_between_members_as_percent_of_their_mean_size": 26.5}, "HSE06 against r²SCAN+rVV10": {"on_each_member's_sign": {"agree": 2, "disagree": 1}, "on_each_pair's_order": {"agree": 3, "disagree": 0}, "mean_difference": -18.4, "mean_absolute_difference_as_percent_of_the_mean_size": 124.5, "mean_absolute_difference_in_changes_between_members_as_percent_of_their_mean_size": 42.1}, "PBEsol against r²SCAN+rVV10": {"on_each_member's_sign": {"agree": 2, "disagree": 0}, "on_each_pair's_order": {"agree": 1, "disagree": 0}, "mean_difference": -6.0, "mean_absolute_difference_as_percent_of_the_mean_size": 39.2, "mean_absolute_difference_in_changes_between_members_as_percent_of_their_mean_size": 16.1}, "LDA against r²SCAN+rVV10": {"on_each_member's_sign": {"agree": 2, "disagree": 0}, "on_each_pair's_order": {"agree": 1, "disagree": 0}, "mean_difference": 3.35, "mean_absolute_difference_as_percent_of_the_mean_size": 21.9, "mean_absolute_difference_in_changes_between_members_as_percent_of_their_mean_size": 8.0}}}, {"quantity": "the best-oriented polar phase's energy over that of the polar phase in the film's named orientation, in meV per formula unit", "methods_and_checks": ["DFT, from structures that the learned potential PET-MAD proposed. Each semilocal functional has its own relaxations, and any other method is a single point on those of r²SCAN+rVV10. A film is a bulk cell, strained from its own composition's stress-free polar phase. This phase takes its lowest orientation on that plane in r²SCAN+rVV10, while the polar one that it's set against isn't turned. The other methods mostly keep that orientation, which needn't be their lowest. The nearest checks against measurements follow, for r²SCAN+rVV10. The tetragonal phase's energy over the monoclinic's at 0 K, against the heats of that change in hot HfO2 and ZrO2: 28% too high on 2 values (mark 30%); the change is 98% off. This missed our marks. Whether the dopants with which one lab found a high remanent polarisation (Y, La, Sr, Ba, Nd, Sm and Er) favour polar over monoclinic HfO2, at 6.25%, more than those with a low one (Al, Ga, In, Mg, Co and Ni): 42 of 42 pairs go the right way. This met our marks. The order within either group wasn't tested. Which way HfO2's phases move with more Y, Sr, Ba, Mg or Ce, against experiment: 5 of 6 go the right way. This met our marks. The wrong one is Mg's."], "members": [{"member": "Hf0.5Zr0.5O2", "r²SCAN+rVV10": -14.6, "r²SCAN": -14.5, "PBEsol": -13.5, "LDA": -13.3, "HSE06": -13.5}, {"member": "HfO2", "r²SCAN+rVV10": -15.8, "r²SCAN": -15.6, "PBEsol": -14.4, "LDA": -14.4, "HSE06": -12.2}, {"member": "ZrO2", "r²SCAN+rVV10": -13.9, "r²SCAN": -13.8, "PBEsol": -12.9, "LDA": -12.7, "HSE06": -14.7}], "agreement": {"margin": 2.0, "all methods": {"on_each_member's_sign": {"agree": 3, "disagree": 0}, "on_each_pair's_order": {"agree": 0, "disagree": 0, "too_close_to_tell": 3}}, "r²SCAN against r²SCAN+rVV10": {"on_each_member's_sign": {"agree": 3, "disagree": 0}, "on_each_pair's_order": {"agree": 0, "disagree": 0, "too_close_to_tell": 3}, "mean_difference": 0.133, "mean_absolute_difference_as_percent_of_the_mean_size": 0.9, "mean_absolute_difference_in_changes_between_members_as_percent_of_their_mean_size": null}, "PBEsol against r²SCAN+rVV10": {"on_each_member's_sign": {"agree": 3, "disagree": 0}, "on_each_pair's_order": {"agree": 0, "disagree": 0, "too_close_to_tell": 3}, "mean_difference": 1.17, "mean_absolute_difference_as_percent_of_the_mean_size": 7.9, "mean_absolute_difference_in_changes_between_members_as_percent_of_their_mean_size": null}, "LDA against r²SCAN+rVV10": {"on_each_member's_sign": {"agree": 3, "disagree": 0}, "on_each_pair's_order": {"agree": 0, "disagree": 0, "too_close_to_tell": 3}, "mean_difference": 1.3, "mean_absolute_difference_as_percent_of_the_mean_size": 8.8, "mean_absolute_difference_in_changes_between_members_as_percent_of_their_mean_size": null}, "HSE06 against r²SCAN+rVV10": {"on_each_member's_sign": {"agree": 3, "disagree": 0}, "on_each_pair's_order": {"agree": 0, "disagree": 0, "too_close_to_tell": 3}, "mean_difference": 1.3, "mean_absolute_difference_as_percent_of_the_mean_size": 12.4, "mean_absolute_difference_in_changes_between_members_as_percent_of_their_mean_size": null}}}, {"quantity": "the polar phase's gap, in eV", "methods_and_checks": ["DFT, from structures that the learned potential PET-MAD proposed. Each semilocal functional has its own relaxations, and any other method is a single point on those of r²SCAN+rVV10. A film is a bulk cell, strained from its own composition's stress-free polar phase. The gap counts a defect's level. The nearest checks against measurements follow. The HSE06 gap, against a film of Hf0.5Zr0.5O2: 6% too high on 1 value (mark 10%). This met our marks."], "members": [{"member": "Hf0.5Zr0.5O2", "r²SCAN+rVV10": 3.77, "r²SCAN": 3.86, "PBEsol": 3.39, "LDA": 3.34, "HSE06": 4.88}, {"member": "HfO2", "r²SCAN+rVV10": 3.83, "r²SCAN": 3.93, "PBEsol": 3.44, "LDA": 3.38, "HSE06": 4.95}, {"member": "ZrO2", "r²SCAN+rVV10": 3.72, "r²SCAN": 3.8, "PBEsol": 3.34, "LDA": 3.29, "HSE06": 4.82}], "agreement": {"margin": 0.03, "all methods": {"on_each_member's_sign": {"agree": 3, "disagree": 0}, "on_each_pair's_order": {"agree": 3, "disagree": 0}}, "r²SCAN against r²SCAN+rVV10": {"on_each_member's_sign": {"agree": 3, "disagree": 0}, "on_each_pair's_order": {"agree": 3, "disagree": 0}, "mean_difference": 0.09, "mean_absolute_difference_as_percent_of_the_mean_size": 2.4, "mean_absolute_difference_in_changes_between_members_as_percent_of_their_mean_size": 18.2}, "PBEsol against r²SCAN+rVV10": {"on_each_member's_sign": {"agree": 3, "disagree": 0}, "on_each_pair's_order": {"agree": 3, "disagree": 0}, "mean_difference": -0.383, "mean_absolute_difference_as_percent_of_the_mean_size": 10.2, "mean_absolute_difference_in_changes_between_members_as_percent_of_their_mean_size": 9.1}, "LDA against r²SCAN+rVV10": {"on_each_member's_sign": {"agree": 3, "disagree": 0}, "on_each_pair's_order": {"agree": 3, "disagree": 0}, "mean_difference": -0.437, "mean_absolute_difference_as_percent_of_the_mean_size": 11.6, "mean_absolute_difference_in_changes_between_members_as_percent_of_their_mean_size": 18.2}, "HSE06 against r²SCAN+rVV10": {"on_each_member's_sign": {"agree": 3, "disagree": 0}, "on_each_pair's_order": {"agree": 3, "disagree": 0}, "mean_difference": 1.11, "mean_absolute_difference_as_percent_of_the_mean_size": 29.4, "mean_absolute_difference_in_changes_between_members_as_percent_of_their_mean_size": 18.2}}}, {"quantity": "the barrier to uniform reversal by the tetragonal structure, in meV per formula unit", "methods_and_checks": ["DFT, from structures that the learned potential PET-MAD proposed. Each semilocal functional has its own relaxations, and any other method is a single point on those of r²SCAN+rVV10. A film is a bulk cell, strained from its own composition's stress-free polar phase. A barrier is its top over the starting state, so it leaves out the larger climb from any lower structure on the way. Barriers have no measured values. The nearest checks against measurements follow, for r²SCAN+rVV10. The steepest slope of a uniform reversal's energy against its polarisation, on the route where it's least, against the coercive fields along c of (111) HfO2 films with Ce, Y or Zr: 7.7 times as large on 5 values (mark 50%). This missed our marks. Films switch by nuclei and moving walls."], "members": [{"member": "Hf0.5Zr0.5O2", "note": "Its own record lists a doubt. In r²SCAN the band by the tetragonal structure falls into another phase, and has its top between two forms of that, so its top (38.1 meV per formula unit) isn't counted as this route's barrier. In PBEsol the band by the tetragonal structure falls into another phase, and has its top between two forms of that, so its top (40.0 meV per formula unit) isn't counted as this route's barrier.", "r²SCAN+rVV10": 44.7, "LDA": 45.7, "HSE06": 39.3}, {"member": "HfO2", "note": "Its own record lists a doubt. In r²SCAN the band by the tetragonal structure falls into another phase, and has its top between two forms of that, so its top (47.6 meV per formula unit) isn't counted as this route's barrier. In PBEsol the band by the tetragonal structure falls into another phase, and has its top between two forms of that, so its top (50.3 meV per formula unit) isn't counted as this route's barrier.", "r²SCAN+rVV10": 58.3, "LDA": 60.9, "HSE06": 50.1}, {"member": "ZrO2", "r²SCAN+rVV10": 32.9, "r²SCAN": 31.9, "PBEsol": 34.7, "LDA": 34.6, "HSE06": 34.0}], "agreement": {"margin": 2.0, "all methods": {"on_each_member's_sign": {"agree": 3, "disagree": 0}, "on_each_pair's_order": {"agree": 3, "disagree": 0}}, "LDA against r²SCAN+rVV10": {"on_each_member's_sign": {"agree": 3, "disagree": 0}, "on_each_pair's_order": {"agree": 3, "disagree": 0}, "mean_difference": 1.77, "mean_absolute_difference_as_percent_of_the_mean_size": 3.9, "mean_absolute_difference_in_changes_between_members_as_percent_of_their_mean_size": 6.3}, "HSE06 against r²SCAN+rVV10": {"on_each_member's_sign": {"agree": 3, "disagree": 0}, "on_each_pair's_order": {"agree": 3, "disagree": 0}, "mean_difference": -4.17, "mean_absolute_difference_as_percent_of_the_mean_size": 10.8, "mean_absolute_difference_in_changes_between_members_as_percent_of_their_mean_size": 36.6}}}, {"quantity": "the barrier to uniform reversal across the cation planes, in meV per formula unit", "methods_and_checks": ["DFT, from structures that the learned potential PET-MAD proposed. Each semilocal functional has its own relaxations, and any other method is a single point on those of r²SCAN+rVV10. A film is a bulk cell, strained from its own composition's stress-free polar phase. A barrier is its top over the starting state, so it leaves out the larger climb from any lower structure on the way. Barriers have no measured values. The nearest checks against measurements follow, for r²SCAN+rVV10. The steepest slope of a uniform reversal's energy against its polarisation, on the route where it's least, against the coercive fields along c of (111) HfO2 films with Ce, Y or Zr: 7.7 times as large on 5 values (mark 50%). This missed our marks. Films switch by nuclei and moving walls."], "members": [{"member": "Hf0.5Zr0.5O2", "r²SCAN+rVV10": 152.4, "r²SCAN": 169.8, "PBEsol": 153.8, "LDA": 143.0, "HSE06": 188.9}, {"member": "HfO2", "r²SCAN+rVV10": 167.9, "r²SCAN": 185.7, "PBEsol": 168.0, "LDA": 157.7, "HSE06": 202.3}, {"member": "ZrO2", "r²SCAN+rVV10": 140.0, "r²SCAN": 157.6, "PBEsol": 142.1, "LDA": 130.8, "HSE06": 179.3}], "agreement": {"margin": 2.0, "all methods": {"on_each_member's_sign": {"agree": 3, "disagree": 0}, "on_each_pair's_order": {"agree": 3, "disagree": 0}}, "r²SCAN against r²SCAN+rVV10": {"on_each_member's_sign": {"agree": 3, "disagree": 0}, "on_each_pair's_order": {"agree": 3, "disagree": 0}, "mean_difference": 17.6, "mean_absolute_difference_as_percent_of_the_mean_size": 11.5, "mean_absolute_difference_in_changes_between_members_as_percent_of_their_mean_size": 1.4}, "PBEsol against r²SCAN+rVV10": {"on_each_member's_sign": {"agree": 3, "disagree": 0}, "on_each_pair's_order": {"agree": 3, "disagree": 0}, "mean_difference": 1.2, "mean_absolute_difference_as_percent_of_the_mean_size": 0.8, "mean_absolute_difference_in_changes_between_members_as_percent_of_their_mean_size": 7.2}, "LDA against r²SCAN+rVV10": {"on_each_member's_sign": {"agree": 3, "disagree": 0}, "on_each_pair's_order": {"agree": 3, "disagree": 0}, "mean_difference": -9.6, "mean_absolute_difference_as_percent_of_the_mean_size": 6.3, "mean_absolute_difference_in_changes_between_members_as_percent_of_their_mean_size": 3.6}, "HSE06 against r²SCAN+rVV10": {"on_each_member's_sign": {"agree": 3, "disagree": 0}, "on_each_pair's_order": {"agree": 3, "disagree": 0}, "mean_difference": 36.7, "mean_absolute_difference_as_percent_of_the_mean_size": 23.9, "mean_absolute_difference_in_changes_between_members_as_percent_of_their_mean_size": 17.6}}}, {"quantity": "the barrier on the lowest free path found, in meV per formula unit", "methods_and_checks": ["DFT, from structures that the learned potential PET-MAD proposed. Each semilocal functional has its own relaxations, and any other method is a single point on those of r²SCAN+rVV10. A film is a bulk cell, strained from its own composition's stress-free polar phase. A barrier is its top over the starting state, so it leaves out the larger climb from any lower structure on the way. On a free path the rows of atoms needn't reverse in step, so its barrier depends on the cell's size. The main method is r²SCAN+rVV10. The other methods have only the saddle that is highest in the main one. Barriers have no measured values. The nearest checks against measurements follow, for r²SCAN+rVV10. The steepest slope of a uniform reversal's energy against its polarisation, on the route where it's least, against the coercive fields along c of (111) HfO2 films with Ce, Y or Zr: 7.7 times as large on 5 values (mark 50%). This missed our marks. Films switch by nuclei and moving walls."], "members": [{"member": "Hf0.5Zr0.5O2", "note": "Its rows are in step at its top. Its own record lists a doubt. In PET-MAD the free path passes through a structure 58 meV per formula unit below both polar states. The barrier that is given counts from the start, and the climb out of that structure is larger. The structure found as the free path's top lies no higher than an end of its path in HSE06 (5.5 meV per formula unit), so it's no top there, and isn't given as a barrier. ", "r²SCAN": 7.6, "PBEsol": 10.6, "LDA": 17.0}, {"member": "HfO2", "note": "Its rows are in step at its top. Its own record lists a doubt. In PET-MAD the free path passes through a structure 75 meV per formula unit below both polar states. The barrier that is given counts from the start, and the climb out of that structure is larger. The structure found as the free path's top lies no higher than an end of its path in HSE06 (-1.9 meV per formula unit), so it's no top there, and isn't given as a barrier. r²SCAN+rVV10 found no saddle near the free path's top, which was only relaxed across PET-MAD's path, and wasn't relaxed in other functionals. The free path's top lies at 0.29 eV a cell in PET-MAD and 0.30 in r²SCAN+rVV10, where an atom has moved 0.72 Å from the path. So the search is a poor guide here, and it wasn't tested that this saddle still joins the two states.", "r²SCAN+rVV10": 9.5}, {"member": "ZrO2", "note": "Its own record lists a doubt. In PET-MAD the free path passes through a structure 56 meV per formula unit below both polar states. The barrier that is given counts from the start, and the climb out of that structure is larger. The structure found as the free path's top lies no higher than an end of its path in HSE06 (1.1 meV per formula unit), so it's no top there, and isn't given as a barrier.", "r²SCAN+rVV10": 10.9, "r²SCAN": 5.9, "PBEsol": 9.3, "LDA": 15.8}]}, {"quantity": "the polarisation that reverses by the tetragonal structure, in μC/cm²", "methods_and_checks": ["DFT, from structures that the learned potential PET-MAD proposed. Each semilocal functional has its own relaxations, and any other method is a single point on those of r²SCAN+rVV10. A film is a bulk cell, strained from its own composition's stress-free polar phase. The nearest checks against measurements follow, for r²SCAN+rVV10. The polarisation by the tetragonal route, against spontaneous ones inferred from Y-doped HfO2 films: 12% off on 3 values (mark 20%). This met our marks. That polarisation, against √3 times the remanent one of (111) HfO2 films with Ce, Y or Zr: 2.1 times as large on 5 values (mark 20%); the changes are 46% off; 2 of 2 go the right way. This missed our marks. A remanent value counts only the part of a film that is polar and switches."], "members": [{"member": "Hf0.5Zr0.5O2", "r²SCAN+rVV10": 41.9, "r²SCAN": 39.2, "PBEsol": 42.7, "LDA": 46.1}, {"member": "HfO2", "r²SCAN+rVV10": 42.2, "r²SCAN": 39.8, "PBEsol": 42.9, "LDA": 46.4}, {"member": "ZrO2", "r²SCAN+rVV10": 40.9, "r²SCAN": 38.2, "PBEsol": 42.1, "LDA": 45.4}], "agreement": {"margin": 0.3, "all methods": {"on_each_member's_sign": {"agree": 3, "disagree": 0}, "on_each_pair's_order": {"agree": 2, "disagree": 0, "too_close_to_tell": 1}}, "r²SCAN against r²SCAN+rVV10": {"on_each_member's_sign": {"agree": 3, "disagree": 0}, "on_each_pair's_order": {"agree": 2, "disagree": 0, "too_close_to_tell": 1}, "mean_difference": -2.6, "mean_absolute_difference_as_percent_of_the_mean_size": 6.2, "mean_absolute_difference_in_changes_between_members_as_percent_of_their_mean_size": 23.1}, "PBEsol against r²SCAN+rVV10": {"on_each_member's_sign": {"agree": 3, "disagree": 0}, "on_each_pair's_order": {"agree": 2, "disagree": 0, "too_close_to_tell": 1}, "mean_difference": 0.9, "mean_absolute_difference_as_percent_of_the_mean_size": 2.2, "mean_absolute_difference_in_changes_between_members_as_percent_of_their_mean_size": 38.5}, "LDA against r²SCAN+rVV10": {"on_each_member's_sign": {"agree": 3, "disagree": 0}, "on_each_pair's_order": {"agree": 2, "disagree": 0, "too_close_to_tell": 1}, "mean_difference": 4.3, "mean_absolute_difference_as_percent_of_the_mean_size": 10.3, "mean_absolute_difference_in_changes_between_members_as_percent_of_their_mean_size": 23.1}}}, {"quantity": "the polarisation that reverses across the cation planes, in μC/cm²", "methods_and_checks": ["DFT, from structures that the learned potential PET-MAD proposed. Each semilocal functional has its own relaxations, and any other method is a single point on those of r²SCAN+rVV10. A film is a bulk cell, strained from its own composition's stress-free polar phase. The nearest checks against measurements follow, for r²SCAN+rVV10. The polarisation by the tetragonal route, against spontaneous ones inferred from Y-doped HfO2 films: 12% off on 3 values (mark 20%). This met our marks. That polarisation, against √3 times the remanent one of (111) HfO2 films with Ce, Y or Zr: 2.1 times as large on 5 values (mark 20%); the changes are 46% off; 2 of 2 go the right way. This missed our marks. A remanent value counts only the part of a film that is polar and switches."], "members": [{"member": "Hf0.5Zr0.5O2", "r²SCAN+rVV10": 69.1, "r²SCAN": 71.1, "PBEsol": 68.7, "LDA": 67.1}, {"member": "HfO2", "r²SCAN+rVV10": 69.9, "r²SCAN": 71.8, "PBEsol": 69.3, "LDA": 67.7}, {"member": "ZrO2", "r²SCAN+rVV10": 69.3, "r²SCAN": 71.5, "PBEsol": 68.8, "LDA": 67.2}], "agreement": {"margin": 0.3, "all methods": {"on_each_member's_sign": {"agree": 3, "disagree": 0}, "on_each_pair's_order": {"agree": 1, "disagree": 0, "too_close_to_tell": 2}}, "r²SCAN against r²SCAN+rVV10": {"on_each_member's_sign": {"agree": 3, "disagree": 0}, "on_each_pair's_order": {"agree": 1, "disagree": 0, "too_close_to_tell": 2}, "mean_difference": 2.03, "mean_absolute_difference_as_percent_of_the_mean_size": 2.9, "mean_absolute_difference_in_changes_between_members_as_percent_of_their_mean_size": 37.5}, "PBEsol against r²SCAN+rVV10": {"on_each_member's_sign": {"agree": 3, "disagree": 0}, "on_each_pair's_order": {"agree": 2, "disagree": 0, "too_close_to_tell": 1}, "mean_difference": -0.5, "mean_absolute_difference_as_percent_of_the_mean_size": 0.7, "mean_absolute_difference_in_changes_between_members_as_percent_of_their_mean_size": 25.0}, "LDA against r²SCAN+rVV10": {"on_each_member's_sign": {"agree": 3, "disagree": 0}, "on_each_pair's_order": {"agree": 2, "disagree": 0, "too_close_to_tell": 1}, "mean_difference": -2.1, "mean_absolute_difference_as_percent_of_the_mean_size": 3.0, "mean_absolute_difference_in_changes_between_members_as_percent_of_their_mean_size": 25.0}}}]}